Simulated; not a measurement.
{"formula": "Na3In(PO4)2", "space_group": "C2/m", "property": "Seebeck coefficient against doping and temperature", "of": {"carriers": "electrons"}, "method": {"name": "Boltzmann equation at a constant relaxation time, on r²SCAN's bands with spin–orbit coupling", "program": "The DFT code and BoltzTraP2 26.3.1", "known_error": "In our only tests with gaps over 1 eV in r²SCAN, on three oxides and TiCoSb, whose gaps reach 2.2 eV, it fell short of all 14 measured coefficients, typically by a third."}, "notes": ["BoltzTraP2 interpolated the bands from 203 k-points that symmetry leaves distinct, and misses further points near the edges by about 1 meV.", "Each mass is that of one parabolic band with as many electrons and the same conductivity or Seebeck coefficient.", "The values without an axis are for grains of all orientations side by side. In so low a symmetry the axes are the conductivity's principal ones, which are found anew at each doping and temperature.", "While one sign of carrier conducts, the coefficient depends on how the relaxation time changes with energy, and not on its length. The second set of values has scattering in proportion to the density of states, which in doped crystals missed measurements by more, nearly always falling short, and sometimes had the wrong sign.", "The highest power factor is sought among the dopings of 10¹⁷ to 10²¹ per cm³ that give the coefficient the carriers' own sign, and leave the Fermi level within 0.5 eV of the gap.", "Doping only moves the Fermi level in the static crystal's bands, which is crude at 10²¹ per cm³. Phonon drag and polarons are left out, and whether the crystal can be so doped or so heated isn't calculated.", "The remaining notes are on the crystal's structure and ground state.", "The gap in r²SCAN is typically 20 to 30% too narrow, by our tests."], "caution": "Some of these results are doubtful; see the notes after them.", "structure": {"cell": {"a": 8.635, "b": 5.466, "c": 7.023, "beta": 90.14}, "sites": [["Na", "2a", 0, 0, 0], ["Na", "4i", 0.3104, 0, 0.7854], ["In", "2c", 0, 0, 0.5], ["P", "4i", 0.3469, 0, 0.2775], ["O", "4i", 0.2454, 0, 0.4571], ["O", "4i", 0.2493, 0, 0.099], ["O", "8j", 0.0452, 0.2701, 0.7213]], "relaxed_in": "r²SCAN", "starting_structure": "a calculated one from the Materials Project"}, "values": {"net_doping_per_cm3": [1e+18, 1e+19, 1e+20, 1e+21], "seebeck_coefficient_microvolt_per_K": {"300 K": [-412, -221, -73, null], "600 K": [-503, -307, -132, null], "900 K": [-557, -360, -175, null]}, "seebeck_coefficient_with_scattering_by_density_of_states_microvolt_per_K": {"300 K": [-362, -176, -46, null], "600 K": [-452, -258, -90, null], "900 K": [-503, -307, -126, null]}, "seebeck_coefficient_by_axis_microvolt_per_K": {"best conducting": {"300 K": [-413, -222, -74, null], "600 K": [-505, -310, -134, null], "900 K": [-561, -364, -180, null]}, "second": {"300 K": [-412, -221, -73, null], "600 K": [-503, -307, -131, null], "900 K": [-557, -360, -174, null]}, "third": {"300 K": [-411, -220, -72, null], "600 K": [-500, -304, -128, null], "900 K": [-551, -354, -167, null]}}, "conductivity_over_relaxation_time_1e18_per_ohm_m_s": {"300 K": [0.052, 0.52, 4.9, null], "600 K": [0.05, 0.5, 4.8, null], "900 K": [0.048, 0.48, 4.6, null]}, "conductivity_over_relaxation_time_by_axis_1e18_per_ohm_m_s": {"best conducting": {"300 K": [0.062, 0.61, 5.9, null], "600 K": [0.06, 0.6, 5.8, null], "900 K": [0.058, 0.58, 5.6, null]}, "second": {"300 K": [0.052, 0.51, 4.9, null], "600 K": [0.05, 0.49, 4.7, null], "900 K": [0.047, 0.47, 4.5, null]}, "third": {"300 K": [0.043, 0.43, 4.0, null], "600 K": [0.041, 0.41, 3.9, null], "900 K": [0.038, 0.38, 3.6, null]}}, "fermi_level_above_the_conduction_band_bottom_eV": {"300 K": [-0.06, 0.01, 0.14, null], "600 K": [-0.17, -0.05, 0.12, null], "900 K": [-0.31, -0.13, 0.09, null]}, "conductivity_mass_in_electron_masses": {"300 K": [0.54, 0.54, 0.57, null], "600 K": [0.56, 0.56, 0.59, null], "900 K": [0.59, 0.59, 0.61, null]}, "seebeck_mass_in_electron_masses": {"300 K": [0.53, 0.53, 0.54, null], "600 K": [0.54, 0.54, 0.55, null], "900 K": [0.55, 0.55, 0.55, null]}, "highest_power_factor_over_relaxation_time_1e10_W_per_m_K2_s": {"300 K": 3.0, "600 K": 8.3, "900 K": 15}, "doping_at_that_power_factor_per_cm3": {"300 K": 4e+19, "600 K": 9e+19, "900 K": 2e+20}, "seebeck_coefficient_at_that_power_factor_microvolt_per_K": {"300 K": -129, "600 K": -136, "900 K": -140}, "gap_of_these_bands_eV": 4.24}, "ground_state": {"method": "r²SCAN", "program": "dft", "energy_above_hull_meV_per_atom": 0, "magnetic_order": "none"}, "notes_on_the_results": {"notes": ["The bands have a gap of 4.24 eV, against a gap of 4.24 eV without spin–orbit coupling.", "Within 0.3 eV of their bottom, the conduction bands have minima at Γ (one valley).", "A null Seebeck coefficient at one doping is where the Fermi level would lie over 0.5 eV beyond the gap, which wasn't calculated."]}, "run_times": {"this_property": ["r²SCAN+SOC single point with band energies, 3 runs (14 atoms, 64 k-points): from 17 s (bands at 72 k-points) to 22 s (bands at 125 k-points) on 16 vCPUs (AMD EPYC), summing to 57 s.", "BoltzTraP2, band interpolation and Boltzmann transport (14 atoms, 7 bands, 203 irreducible k-points): 5 s on 4 vCPUs (Intel Xeon).", "BoltzTraP2, band interpolation and search for valleys (14 atoms, 7 bands, 203 irreducible k-points): 3 s on 4 vCPUs (Intel Xeon).", "Together these used 16 vCPU-minutes."]}}